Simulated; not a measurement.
{"formula": "Sr2BiAuO6", "space_group": "C2/m", "property": "phonon spectrum", "method": {"name": "harmonic phonons by finite displacements in r²SCAN", "program": "Our DFT code for the forces and phonopy 4.13 for the interpolation, with our own scripts for the force constants and sums", "known_error": "In our tests of r²SCAN, 11 of 136 crystals with a measured structure had an imaginary mode, and in 7 crystals whose lowest mode was at 20i to 73i cm⁻¹, VASP's lay within 9 cm⁻¹ of it."}, "notes": ["The force constants are from frozen waves at 6 distinct wavevectors, on a superlattice that is at least 10 Å across.", "The LO–TO splitting is from Born charges and ε∞ found by perturbation theory in our DFT code with r²SCAN.", "The optical frequencies at Γ are without the shift of the longitudinal modes.", "The zone's boundary is listed only where a wave doubles the cell.", "The dispersion's lines are in the reciprocal axes of the conventional cell, and run from Γ up to the wave that doubles the primitive cell. A point with * is interpolated, which is least sure for the lowest branches, and can make a real mode imaginary. At ζ = 0 the longitudinal modes have their shift for that direction.", "A negative frequency is an imaginary one.", "Wavevectors q are in the reciprocal axes of the conventional cell.", "The vibrations are calculated without spin–orbit coupling, which can shift them with such heavy atoms.", "The remaining notes are on the crystal's structure and ground state.", "In our tests on compounds of Rh, Ir, Pd, Pt or Au with oxygen or a halogen, the gap in r²SCAN was typically 30 to 50% narrower than HSE06's, which may itself be too wide."], "caution": "Some of these results are doubtful; see the notes after them.", "structure": {"cell": {"a": 11.363, "b": 5.587, "c": 5.153, "beta": 112.33}, "sites": [["Sr", "4i", 0.2609, 0, 0.7898], ["Bi", "2a", 0, 0, 0], ["Au", "2d", 0, 0.5, 0.5], ["O", "4i", 0.1846, 0, 0.2775], ["O", "8j", 0.0786, 0.2607, 0.8018]], "relaxed_in": "r²SCAN", "starting_structure": "a calculated one from the Alexandria database"}, "values": {"has_imaginary_modes": true, "most_imaginary_frequency_cm-1": -34, "most_imaginary_at": "q = (1, 0, 0)", "highest_frequency_cm-1": 696, "optical_frequencies_at_gamma_cm-1": [80, 110, 115, 133, 134, 163, 163, 167, 168, 193, 204, 220, 256, 276, 295, 334, 346, 354, 405, 410, 435, 555, 565, 603, 642, 646, 679], "highest_longitudinal_frequency_at_gamma_cm-1": 693, "frequencies_at_zone_boundary_cm-1": {"q = (1, 0, 0)": [-34, 60, 62, 98, 110, 114, 122, 138, 140, 162, 171, 172, 185, 198, 246, 271, 278, 299, 328, 349, 358, 408, 419, 464, 587, 594, 604, 642, 652, 680], "q = (0, 0, 1/2)": [47, 56, 58, 82, 108, 110, 111, 135, 142, 149, 166, 177, 183, 203, 245, 281, 284, 294, 333, 344, 362, 407, 415, 464, 513, 596, 608, 631, 679, 695], "q = (1/2, 1/2, 0)": [55, 57, 85, 100, 113, 115, 126, 133, 151, 159, 160, 168, 223, 231, 262, 265, 288, 309, 321, 346, 361, 391, 431, 441, 541, 578, 614, 655, 668, 681], "q = (1, 0, 1/2)": [65, 82, 84, 96, 98, 116, 118, 120, 132, 142, 171, 171, 189, 214, 249, 279, 280, 288, 346, 362, 387, 412, 432, 446, 554, 564, 608, 631, 681, 682], "q = (1/2, 1/2, 1/2)": [68, 74, 77, 83, 96, 102, 121, 130, 149, 153, 171, 199, 199, 224, 262, 264, 286, 292, 326, 352, 378, 407, 419, 438, 548, 563, 608, 646, 666, 677]}, "dispersion_cm-1": {"(ζ, 0, 0)": {"ζ = 0": [0, 0, 0, 80, 110, 118, 133, 134, 163, 167, 168, 170, 204, 213, 220, 256, 277, 295, 334, 348, 354, 405, 410, 471, 555, 603, 617, 642, 648, 679], "ζ = 1/2*": [8, 42, 63, 65, 113, 116, 124, 135, 148, 170, 171, 180, 186, 202, 239, 260, 282, 297, 331, 351, 353, 407, 415, 467, 562, 603, 614, 642, 650, 679], "ζ = 1": [-34, 60, 62, 98, 110, 114, 122, 138, 140, 162, 171, 172, 185, 198, 246, 271, 278, 299, 328, 349, 358, 408, 419, 464, 587, 594, 604, 642, 652, 680]}, "(0, ζ, 0)": {"ζ = 0": [0, 0, 0, 106, 110, 115, 133, 134, 163, 163, 167, 168, 193, 220, 256, 259, 276, 334, 334, 346, 354, 410, 410, 435, 555, 565, 642, 646, 679, 680], "ζ = 1/2*": [47, 71, 89, 96, 101, 107, 135, 138, 148, 158, 164, 167, 215, 248, 258, 265, 284, 310, 318, 348, 369, 380, 432, 443, 545, 574, 614, 655, 666, 684], "ζ = 1": [-34, 60, 62, 98, 110, 114, 122, 138, 140, 162, 171, 172, 185, 198, 246, 271, 278, 299, 328, 349, 358, 408, 419, 464, 587, 594, 604, 642, 652, 680]}, "(0, 0, ζ)": {"ζ = 0": [0, 0, 0, 80, 110, 116, 133, 135, 163, 163, 167, 168, 198, 204, 220, 256, 295, 321, 334, 354, 363, 405, 410, 440, 555, 603, 603, 642, 679, 693], "ζ = 1/4*": [27, 40, 75, 91, 100, 113, 119, 126, 142, 154, 166, 176, 194, 210, 229, 269, 287, 301, 343, 349, 359, 410, 410, 452, 533, 601, 605, 637, 677, 696], "ζ = 1/2": [47, 56, 58, 82, 108, 110, 111, 135, 142, 149, 166, 177, 183, 203, 245, 281, 284, 294, 333, 344, 362, 407, 415, 464, 513, 596, 608, 631, 679, 695]}}, "density_of_states": {"bin_width_cm-1": 40, "percent_of_modes": [1, 7, 13, 11, 9, 5, 7, 6, 7, 4, 6, 3, 0, 3, 3, 5, 6, 2], "percent_imaginary": 0.1}, "mean_frequency_cm-1": null, "zero_point_energy_meV_per_atom": null, "vibrational_entropy_J_per_K_mol_atoms": null, "isochoric_heat_capacity_J_per_K_mol_atoms": null}, "ground_state": {"method": "r²SCAN", "program": "our DFT code", "energy_above_hull_meV_per_atom": 38, "magnetic_order": "none"}, "notes_on_the_results": {"notes": ["There are imaginary modes at 1 of the 6 wavevectors that were calculated. The lowest calculated mode is 34i cm⁻¹ at the zone-boundary point q = (1, 0, 0). It has 70% of its kinetic energy on Sr and 30% on O, and moves the atoms mostly along b. So the crystal would distort at 0 K, unless zero-point motion prevents it. Heat can make such a structure stable, which harmonic phonons can't show.", "The sums over the modes don't count as values, since they need every mode to be real. With every imaginary mode taken as a real one of the same size, the sums over the zone give a mean frequency of 299 cm⁻¹, a zero-point energy of 55.6 meV per atom, and at 298 K an entropy of 24.7 and a heat capacity of 20.3 J/(K·mol of atoms). The lowest gap in the spectrum runs from 482 to 513 cm⁻¹."]}, "run_times": {"this_property": ["Our DFT code, r²SCAN single point, 23 runs (10 atoms, 192 k-points): 20 to 33 s each on 4 vCPUs (AMD EPYC), summing to 10 min.", "Our DFT code, r²SCAN single point, 62 runs (20 atoms, 96 k-points): 10 to 21 s each on 16 vCPUs (AMD EPYC), summing to 17 min.", "Our DFT code, r²SCAN DFPT permittivity and Born charges with their ground state (10 atoms, 120 k-points, further k-points of its own for the field's response): 16 s on 16 vCPUs (AMD EPYC).", "phonopy, phonon spectrum and thermal properties from given force constants (10 atoms): 5 s on 4 vCPUs (Intel Xeon).", "phonopy, phonon density of states from given force constants (10 atoms): 3 s on 4 vCPUs (Intel Xeon).", "phonopy, phonon dispersion from given force constants (10 atoms): 1 s on 4 vCPUs (Intel Xeon).", "Together these used 5.3 vCPU-hours."]}}